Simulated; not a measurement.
{"formula": "Sc6Mn2In", "space_group": "Immm", "property": "orbital make-up of the electronic states", "method": {"name": "r²SCAN, with Löwdin's projections of the states", "program": "our DFT code", "known_error": "In our tests on 61 crystals, our DFT code and VASP agreed within 0.05 eV on a centre and 1 point on a share nine times in ten, but another choice of orbitals often changes a share by 10 to 60% of itself, and typically moves a centre by 0.1 eV, or by 0.3 for an early metal's d and 0.7 for a metal's p."}, "notes": ["Our DFT code projects the states on free atoms' orbitals, made orthogonal by Löwdin's method, and our own script averages over energy, so counts and shares are approximate.", "A shell's centre is the mean energy of the middle 80% of its filled states, over all its element's atoms, and its marks are the means around their 10% and 90% points. Its count includes its share of the bonds, so a formally empty shell has one too.", "Energies are from the Fermi level, and states are counted down to −12 eV, or −17 for Sc 3d, In 5s and In 5p. A shell may have gaps between its marks, so its centre is a mean and needn't be a level. Weight in a distant band can pull a mark far out, and the centre too.", "Densities of states are of both spins, and are converged to about 5%, except beside narrow peaks and in dips. Those at the Fermi level are averaged over about 0.1 eV, so beside a steep edge they take in its tail.", "The rest of the states lies in shells that aren't named, such as most elements' outer s, or in no orbital, as between the atoms. Most metals' empty p shells aren't projected on, so their neighbours' counts and shares take in part of that weight.", "The d shell of Sc is wide enough to take in part of the neighbours' states, so its weight in the filled states and at the Fermi level can be too high.", "These states are calculated without spin–orbit coupling, which would split In 5p.", "The remaining notes are on the crystal's structure and ground state.", "A non-collinear magnetic order, of which none was calculated, may be lower.", "r²SCAN can give a metal moments that are too large, or that the real one lacks, and can choose the wrong order."], "caution": "The crystal's structure or ground state is in some doubt; see the notes after the results.", "values": {"filled_shells": {"Sc 3d": {"electrons_per_atom": 1.8, "centre_eV": -1.15, "lower_mark_eV": -3.1, "upper_mark_eV": -0.2}, "Mn 3d": {"electrons_per_atom": 5.7, "centre_eV": -2.61, "lower_mark_eV": -3.4, "upper_mark_eV": -0.8}, "In 5s": {"electrons_per_atom": 1.3, "centre_eV": -5.83, "lower_mark_eV": -6.7, "upper_mark_eV": -3.1}, "In 5p": {"electrons_per_atom": 3.0, "centre_eV": -1.91, "lower_mark_eV": -3.7, "upper_mark_eV": -0.6}}, "states_at_the_fermi_level_per_eV_per_atom": 0.87, "mean_states_per_eV_per_atom_in_ranges_from_the_fermi_level": {"−1.5 to 0 eV": 0.99, "−0.3 to 0 eV": 0.91, "0 to 0.3 eV": 0.83, "0 to 1.5 eV": 1.23}, "shares_at_the_fermi_level_percent": {"Sc 3d": 65, "Mn 3d": 14, "In 5p": 3, "the rest": 17}, "states_at_the_fermi_level_per_eV_per_atom_of_its_element": {"Sc 3d": 0.85, "Mn 3d": 0.55, "In 5s": 0.011, "In 5p": 0.27}}, "structure": {"cell": {"a": 9.255, "b": 8.934, "c": 9.533}, "sites": [["Sc", "8l", 0, 0.2865, 0.2424], ["Sc", "8m", 0.2151, 0, 0.1849], ["Sc", "8n", 0.2815, 0.3123, 0], ["Mn", "4g", 0, 0.1353, 0], ["Mn", "4i", 0, 0, 0.3721], ["In", "2b", 0, 0.5, 0.5], ["In", "2d", 0.5, 0, 0.5]], "relaxed_in": "r²SCAN", "starting_structure": "a calculated one from the Alexandria database"}, "ground_state": {"method": "r²SCAN", "program": "our DFT code", "energy_above_hull_meV_per_atom": 62, "magnetic_order": "antiferromagnetic"}, "notes_on_the_results": {"notes": ["Within 1.5 eV of the Fermi level the density of states, per eV and atom and averaged over about 0.1 eV, is highest (1.89) at +1.45 eV. Within 1.5 eV of the Fermi level it is lowest (0.67) at the lower end of that range.", "The remaining notes are on the crystal's structure and ground state.", "In its magnetic order, a distortion shifts atoms by up to 0.03 Å, which is averaged out in the structure that is given."]}, "run_times": {"this_property": ["Our DFT code, r²SCAN single point with density of states (36 atoms, 75 k-points, 405-point k-mesh for the density of states, spin-polarised): 13 min on 16 vCPUs (Intel Xeon)."]}}